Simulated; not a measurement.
{"formula": "Li2MgSi", "space_group": "P-43m", "property": "Raman spectrum", "method": {"name": "harmonic modes at Γ, from force constants, Born charges and Raman tensors by perturbation theory in r²SCAN, with Placzek's formula for a powder's areas at 532 nm and 300 K, off resonance", "program": "The DFT code, with our own scripts for the modes, their symmetries and their areas", "known_error": "In our tests on 40 insulators, half of 110 measured Raman lines were met within 1.4%, and nine in ten within 7%."}, "notes": ["Strongest means of largest area. Widths aren't calculated, and a narrow line may stand taller.", "Only a few kinds of bond are examined in naming a mode's motion, so it may also stretch others.", "Polar modes are given at their transverse frequencies, with only the Raman area that is scattered within about 15 cm⁻¹ of those. Their longitudinal and oblique waves scatter at other frequencies, and are left out of the lines, the total and the shares.", "Stability away from Γ wasn't calculated.", "The remaining notes are on the crystal's structure and ground state.", "A real form can lie above another if it is made at high pressure or temperature. DFT can also misrank two forms, as r²SCAN puts rutile above anatase, and hcp Co above bcc."], "caution": "Some of these results are doubtful; see the notes after them.", "structure": {"cell": {"a": 6.348}, "sites": [["Li", "1a", 0, 0, 0], ["Li", "3d", 0.5, 0, 0], ["Li", "4e", 0.227, 0.227, 0.227], ["Mg", "1b", 0.5, 0.5, 0.5], ["Mg", "3c", 0, 0.5, 0.5], ["Si", "4e", 0.7526, 0.7526, 0.7526]], "relaxed_in": "r²SCAN", "starting_structure": "a calculated one from the Materials Project"}, "values": {"lines_allowed_by_symmetry": 13, "strongest_line_cm-1": null, "strongest_line_percent_of_area": null, "strongest_line_efficiency_1e-9_per_cm_per_sr": null, "total_efficiency_1e-9_per_cm_per_sr": null, "lines": [{"frequency_cm-1": 106, "symmetry": "T2", "area_percent_of_strongest": null, "kinetic_energy_and_motion": "Li 57%, Si 25%, Mg 18%"}, {"frequency_cm-1": 201, "symmetry": "T2", "area_percent_of_strongest": null, "kinetic_energy_and_motion": "Mg 84%; stretches Mg–Si"}, {"frequency_cm-1": 221, "symmetry": "E", "area_percent_of_strongest": null, "kinetic_energy_and_motion": "Si 62%, Li 38%; stretches Li–Si"}, {"frequency_cm-1": 225, "symmetry": "T2", "area_percent_of_strongest": null, "kinetic_energy_and_motion": "Li 49%, Si 42%; stretches Li–Si"}, {"frequency_cm-1": 230, "symmetry": "A1", "area_percent_of_strongest": null, "kinetic_energy_and_motion": "Si 68%, Li 32%; stretches Li–Si"}, {"frequency_cm-1": 241, "symmetry": "T2", "area_percent_of_strongest": null, "kinetic_energy_and_motion": "Si 66%, Li 31%"}, {"frequency_cm-1": 279, "symmetry": "T2", "area_percent_of_strongest": null, "kinetic_energy_and_motion": "Mg 57%, Li 34%; stretches Mg–Si"}, {"frequency_cm-1": 291, "symmetry": "E", "area_percent_of_strongest": null, "kinetic_energy_and_motion": "Li 62%, Si 38%"}, {"frequency_cm-1": 292, "symmetry": "A1", "area_percent_of_strongest": null, "kinetic_energy_and_motion": "Li 68%, Si 32%"}, {"frequency_cm-1": 302, "symmetry": "T2", "area_percent_of_strongest": null, "kinetic_energy_and_motion": "Mg 65%, Li 30%; stretches Mg–Si"}, {"frequency_cm-1": 367, "symmetry": "T2", "area_percent_of_strongest": null, "kinetic_energy_and_motion": "Li 74%, Mg 25%"}, {"frequency_cm-1": 377, "symmetry": "T2", "area_percent_of_strongest": null, "kinetic_energy_and_motion": "Li 92%; stretches Li–Si"}, {"frequency_cm-1": 425, "symmetry": "T2", "area_percent_of_strongest": null, "kinetic_energy_and_motion": "Li 99%; stretches Li–Si"}], "optical_modes_by_where_symmetry_allows_them": {"Raman": "2A1 + 2E", "Raman and infrared": "9T2", "neither Raman nor infrared": "4T1"}, "mean_electronic_permittivity": 14.58}, "ground_state": {"method": "r²SCAN", "program": "dft", "energy_above_hull_meV_per_atom": 7, "magnetic_order": "none"}, "notes_on_the_results": {"notes": ["In r²SCAN the least direct gap is only 0.46 eV, under our limit of 0.7 eV, below which a response of third order depends strongly on the gap, and may not be converged. So the lines' areas are unsettled, and nothing that rests on them counts as a value.", "By the unsettled areas, the line of largest area, at 106 cm⁻¹ and of symmetry T2, has an efficiency of 1875 × 10⁻⁹ per cm and steradian, and 27% of the area of all the transverse lines. Together, they have 6969 × 10⁻⁹ per cm and steradian.", "For the three strongest lines by the unsettled areas, the sites with at least 15% of the kinetic energy are: Li3 (41%) and Si (25%) in the T2 line at 106 cm⁻¹; Li3 (68%) and Si (32%) in the A1 line at 292 cm⁻¹; Mg1 (45%) and Mg2 (39%) in the T2 line at 201 cm⁻¹. An element's sites are numbered in the structure's order.", "With a least direct gap of only 0.46 eV in r²SCAN, the Raman strengths are rough, and in our test a gap of 1.2 eV gave ZnO the wrong strongest line. They grow fast as a gap narrows, so any error in the gap shows in them, and a laser of 2.33 eV that is near the real gap, or above it, gives other strengths, by resonance.", "The remaining notes are on the crystal's structure and ground state.", "The crystal lies 7 meV per atom above another structure of this formula, one from our own calculations in space group P6_3mc.", "In r²SCAN, a gap as narrow as this crystal's is often half the real one, or less."]}, "run_times": {"this_property": ["r²SCAN DFPT Γ-point phonons, permittivity and Born charges with their ground state (16 atoms, 256 k-points, 18×18×18 k-mesh for the density and further k-points of its own for the field's response): 80 s on 16 vCPUs (AMD EPYC).", "r²SCAN DFPT Raman tensors and χ⁽²⁾ with their ground state (16 atoms, 4×4×4 k-mesh, 14×14×14 k-mesh for the density and further k-points of its own for the field's response): 7.6 min on 16 vCPUs (AMD EPYC).", "Together these used 2.4 vCPU-hours."]}}